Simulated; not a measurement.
{"formula": "K3LuSb2O6", "space_group": "P-3m1", "property": "spin–orbit splittings at the band edges", "method": {"name": "r²SCAN with spin–orbit coupling", "program": "dft", "known_error": "In our tests on 11 semiconductors with no atom heavier than tellurium, r²SCAN's split-off energies were typically 5% under the measured ones (in Carrier and Wei, arXiv:cond-mat/0403409), while its gaps are usually too narrow, and its spin splittings have had only one test against measurement (Sakano et al., arXiv:1205.3005)."}, "notes": ["The bands, and so the gap, were made self-consistent with spin–orbit coupling, with no atom moved.", "The crystal has an inversion, which with time reversal keeps every level twofold, so no band's spins are split.", "r²SCAN puts lutetium's filled 4f level too high, so it may form the valence top here or mix into it, where a real crystal's doesn't.", "The remaining notes are on the crystal's structure and ground state.", "The gap in r²SCAN is typically 20 to 30% too narrow, by our tests."], "structure": {"cell": {"a": 5.992, "c": 7.067}, "sites": [["K", "1a", 0, 0, 0], ["K", "2d", "1/3", "2/3", 0.3536], ["Lu", "1b", 0, 0, 0.5], ["Sb", "2d", "1/3", "2/3", 0.8203], ["O", "6i", 0.171, 0.829, 0.6869]], "relaxed_in": "r²SCAN", "starting_structure": "a guess, made by putting other elements into another crystal's structure, and relaxing or resizing it with learned potentials"}, "values": {"r²SCAN_gap_without_the_coupling_eV": 3.01, "r²SCAN_gap_with_the_coupling_eV": 2.98, "valence_top_at": "Γ", "conduction_bottom_at": "K", "valence_spin_splitting_meV": 0, "valence_spin_splitting_coefficient_α_eV_Å": 0, "conduction_spin_splitting_meV": 0, "conduction_spin_splitting_coefficient_α_eV_Å": 0}, "ground_state": {"method": "r²SCAN", "program": "dft", "energy_above_hull_meV_per_atom": 0, "magnetic_order": "none"}, "notes_on_the_results": {"notes": ["Without the coupling, neither edge is a threefold level that lies clear of the other bands, so no split-off energy is given."]}, "run_times": {"this_property": ["r²SCAN+SOC single point with band energies (12 atoms, 4×4×4 k-mesh, with a search for the band edges over many further k-points): 12 s on 16 vCPUs (Intel Xeon)."]}}